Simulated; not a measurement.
{"formula": "La2CuAl", "space_group": "P2_1/m", "property": "optical response and colour of a metal", "method": {"name": "r²SCAN", "program": "dft", "known_error": "In our tests on 21 metals, its reflectance near 633 nm missed the measured one by 4 percentage points in the median, but by 19 to 28 in copper, TiN and AuAl₂, and in an earlier test by 38 in VN."}, "notes": ["The spectrum is that of independent particles, without local fields or spin–orbit coupling. The free electrons' damping isn't calculated, but taken as 0.1 eV. The transitions between bands are smeared by 0.1 eV, and their lifetimes, which would smooth peaks and dips, are left out.", "A reflectance is a flat surface's at normal incidence, and the colour is that of its mirror reflection in daylight. They and ε are means over polarisations. The film is free-standing and has that mean ε, and the sunlight is AM1.5G. The sphere is far smaller than the wavelength, and a value for a range is a mean over photon energy.", "r²SCAN puts the filled d bands of Cu too high, so any transitions from them begin too low, in a true metal by some tenths of an eV. r²SCAN misplaces the f levels of La, so the transitions from or to them are unreliable.", "The lowest plasmon is taken as the first energy at which ε₁ rises through zero with an ε₂ under 2, or under 5 if that zero is sharp. The strongest peak of energy loss can lie far higher. Over 8 eV ε₁ often grazes zero, so the plasmon can be many eV wide, and another zero could have counted. Its energy hasn't been tested against measurement."], "values": {"unscreened_plasma_energy_of_free_electrons_eV": 2.61, "least_unscreened_plasma_energy_over_polarisations_eV": 2.21, "polarisation_of_plasmon_and_onset": "in the direction in which the crystal conducts best", "lowest_plasmon_eV": 11.67, "interband_onset_eV": null, "reflectance_percent": {"450 nm": 56, "550 nm": 60, "633 nm": 61, "650 nm": 61}, "permittivity_at_633_nm": {"ε1": -5.3, "ε2": 23}, "interband_ε2": {"0.5 eV": 50, "0.75 eV": 34, "1 eV": 33, "1.25 eV": 35, "1.5 eV": 32, "2 eV": 22, "3 eV": 9.6, "5 eV": 4.9}, "plasmonic_quality_−ε1/ε2_at_633_nm": 0.23, "colour_CIELAB": {"L*": 82, "a*": -1, "b*": 4, "C*": 4}, "sunlight_absorbed_by_an_opaque_piece_percent": 41, "daylight_through_a_10_nm_film_percent": 23, "width_of_hyperbolic_range_eV": 0.0, "absorption_of_a_small_sphere_in_water_um2_per_um3": {"400 to 700 nm": 19, "700 to 1350 nm": 4.3}, "mean_interband_ε2_from_800_to_2500_nm": 36}, "structure": {"cell": {"a": 5.496, "b": 4.479, "c": 8.821, "beta": 97.12}, "sites": [["La", "2e", 0.2238, 0.25, 0.4395], ["La", "2e", 0.7333, 0.25, 0.908], ["Cu", "2e", 0.1819, 0.25, 0.7853], ["Al", "2e", 0.6895, 0.25, 0.2634]], "relaxed_in": "r²SCAN", "starting_structure": "a calculated one from the Alexandria database"}, "ground_state": {"method": "r²SCAN", "program": "dft", "energy_above_hull_meV_per_atom": 27, "magnetic_order": "none"}, "notes_on_the_results": {"notes": ["The free electrons' plasma energy is 2.61 eV (2.9 along b, 2.7 at 5° from a and 2.2 nearly perpendicular to the ab plane). The plasmon is given for light polarised in the direction in which the crystal conducts best. That polarisation's ε₁ first rises through zero at 0.71 eV, but with an ε₂ of 25 that is too damped to count as a plasmon. The lowest zero that is sharp, or has little loss, is the plasmon at 11.67 eV.", "Up to 8 eV, the mean ε₂ of the transitions between bands has a local peak of 4.0 at 6.6 eV. For light polarised in the direction in which the crystal conducts best, the ε₂ of the transitions between bands is already over 1 at 0.3 eV, the lowest energy that is looked at, so no onset is given. A clear window, in which it stays under 1 just above the plasmon, is looked for only where the plasmon lies under 5 eV.", "At 633 nm, depending on the polarisation, the reflectance runs from 58 to 64%, a contrast of 6 points.", "The absorption of a small sphere of it in water has no strong, clear peak between 0.5 and 5 eV, but rises to 109 μm² per μm³ by 5 eV. The sphere's plasmon needs ε₁ near −3.5 and a small ε₂.", "From 3.32 eV to 3.95 eV, ε₁ is negative for one polarisation and positive for another, and that is the widest of several such stretches. But to count as hyperbolic it has to be larger in size than ε₂ in both, and no such range is 0.05 eV wide. Within that stretch it comes nearest at 3.72 eV, where ε is −5.9 + 8.6i at 30° from a and 2.3 + 8.4i along b."]}, "run_times": {"this_property": ["r²SCAN single point with independent-particle optics (8 atoms, 288 k-points, 144-point k-mesh for the optics, 154 bands, k·p interpolation between the k-points): 2.2 min on 4 vCPUs (AMD EPYC)."]}}